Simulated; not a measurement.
{"formula": "HfS3", "space_group": "Cmcm", "property": "point defect", "of": {"defect": "S vacancy", "site": ["S", "8g", 0.2042, 0.9111, 0.25]}, "method": {"name": "DD-RSH-CAM supercell at one k-point, with the atoms held where r²SCAN+rVV10 left them after a search in PBEsol, and corrected for its size", "program": "VASP 6.6.1, with our DFT code for the band gap and the permittivities, and pydefect 0.10.1 for the correction", "known_error": "Seven anion vacancies' levels were 0.2 eV from measured ones on average."}, "notes": ["VASP then ran DD-RSH-CAM on three of the defect's structures and on the perfect cell, with the atoms held. Those are the states that were stable in r²SCAN or might become so, and the hybrid hasn't tested any other charge. The valence-band top is the perfect cell's highest level, moved by r²SCAN's step from its k-point to the true top, and the gap of 2.1 eV is DD-RSH-CAM's by our DFT code. These values leave out spin–orbit coupling, which hardly changes the ground state's gap. DD-RSH-CAM's share of exact exchange falls from 100% at short range to 15% at long range, which is the inverse of the crystal's electronic permittivity, and is half way between at 0.4 Å. Where a band edge is made of d levels whose shell isn't full, DD-RSH-CAM's gap can be far too wide: by 1 to 3 eV in the monoxides from MnO to NiO (Liu et al., 2020, J. Phys.: Condens. Matter 32, 015502). In our tests it is 0.7 eV too wide in TiO₂, whose shell is empty, and in LiCoO₂, whose cobalt has no moment, it is 6.5 eV where HSE06 gives 4.2.", "Only the nearest neighbours are listed, so longer bonds may be left out.", "The remaining notes are on the crystal's structure and ground state.", "The gap in r²SCAN+rVV10 is typically 20 to 30% too narrow, by our tests."], "caution": "Some of these results are doubtful; see the notes after them.", "structure": {"cell": {"a": 5.1, "b": 18.193, "c": 3.596}, "sites": [["Hf", "4c", 0, 0.1742, 0.25], ["S", "4c", 0, 0.7239, 0.25], ["S", "8g", 0.2042, 0.9111, 0.25]], "relaxed_in": "r²SCAN+rVV10", "starting_structure": "a calculated one from the Alexandria database"}, "values": {"host_band_gap_eV": 2.1, "stable_charges": [0, -2], "transition_levels": [{"charges": "0/-2", "above_valence_band_eV": 2.02, "below_conduction_band_eV": 0.08}]}, "ground_state": {"method": "r²SCAN+rVV10", "program": "our DFT code", "energy_above_hull_meV_per_atom": 8, "magnetic_order": "none"}, "notes_on_the_results": {"notes": ["Charges from +2 to −2 were calculated, in a supercell of 48 atoms whose images lie 10.1 Å apart. There, at one mean-value k-point, away from Γ, VASP relaxed nine defect structures with PBEsol, and then, with r²SCAN+rVV10, the best at each charge that the defect held. A relaxation stops, often at its first step in the second functional, once it is predicted to gain under 4 meV more in the first or 8 meV in the second, and that gain is counted. One that runs out of steps may have up to 50 meV left. The size correction (after Kumagai and Oba) uses a static permittivity of 5.5 to 14.3 by axis. Of two sites it is on the one that is lowest at a charge of 0, by 3.12 eV in PBEsol. Its other charges were started only there, and on another site its levels may differ.", "As the Fermi level rises through the gap, the defect's charge goes from 0 to −2. (0/−2) lies 2.02 eV above the valence-band top and 0.08 eV below the conduction-band bottom. It takes more than one electron at once (negative U), and there the charge −1 lies 0.41 eV higher. No positive state was found to be stable in the gap.", "Counting from the valence-band top, the study from r²SCAN+rVV10's energies, in HSE06's gap of 1.8 eV, has (0/−2) at 1.61 eV. That puts (0/−2) 0.18 eV below HSE06's conduction-band bottom.", "At a charge of 0, one S atom nearby moves 1.0 Å, to lie between two empty sites, and then has 2 Hf at 2.43 Å. At a charge of −2, one S atom nearby moves 1.0 Å, to lie between two empty sites, and then has 2 Hf at 2.43 Å, and two S have formed a bond of 2.28 Å.", "At a charge of −2, DD-RSH-CAM leaves a force of 0.9 eV/Å, net of any in the perfect cell, on an atom, so that state might gain up to some tenths of an eV by relaxing.", "That near the conduction-band bottom, and at so high a charge, (0/−2) may not lie in the gap at all, given the error of the correction for the cell's size.", "The remaining notes are on the crystal's structure and ground state.", "The crystal lies 8 meV per atom above another structure of this formula, one from the Materials Project in space group P2_1/m."]}, "run_times": {"this_property": ["Our DFT code, r²SCAN DFPT permittivity and Born charges with their ground state (8 atoms, 140 k-points, 480-point k-mesh for the density and further k-points of its own for the field's response): 40 s on 16 vCPUs (AMD EPYC).", "Our DFT code, RPA@r²SCAN dielectric matrix at one q-point with its ground state (8 atoms, 9 k-points, 696 empty bands, 150 eV screening cutoff): 13 s on 16 vCPUs (AMD EPYC).", "Our DFT code, DD-RSH-CAM single point (8 atoms, 96 k-points): 52 s on 16 vCPUs (AMD EPYC).", "Our DFT code, DD-RSH-CAM's screened stand-in single point with band energies (8 atoms, 96 k-points, bands at 1 k-point): 61 s on 16 vCPUs (AMD EPYC).", "Our DFT code, r²SCAN single point, 2 runs (8 atoms): 8 s (60 k-points) and 10 s (224 k-points) on 4 vCPUs (AMD EPYC).", "Our DFT code, r²SCAN single point with band energies, 2 runs (8 atoms, 60 k-points): 6 s (bands at 4 k-points) and 10 s (bands at 68 k-points) on 4 vCPUs (AMD EPYC).", "Our DFT code, HSE06 single point with band energies (8 atoms, 96 k-points, bands at 1 k-point): 47 s on 16 vCPUs (AMD EPYC).", "Our DFT code, r²SCAN single point with band energies (8 atoms, 140 k-points, bands at 4 k-points): 5 s on 4 vCPUs (AMD EPYC).", "Our DFT code, r²SCAN DFPT Γ-point phonons, permittivity and Born charges with their ground state (8 atoms, 140 k-points, 480-point k-mesh for the density and further k-points of its own for the field's response): 55 s on 16 vCPUs (AMD EPYC).", "pydefect, finite-size charge corrections, 11 runs: 2 to 3 s each on 4 vCPUs (AMD EPYC), summing to 29 s.", "Its runs, timed or not, include those on the perfect crystal, and the semilocal search for the defect's structures."]}}